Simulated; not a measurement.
{"formula": "Sr2Bi2O5", "space_group": "P2_1/m", "property": "point defect", "of": {"defect": "La on Sr's site", "site": ["Sr", "2e", 0.1058, 0.25, 0.1495]}, "method": {"name": "r²SCAN supercell at one k-point, searched from several starting structures in PBEsol, corrected for its size, and set against HSE06's band edges", "program": "VASP 6.6.1, with our DFT code for the band edges and the permittivity, and pydefect 0.10.1 for the correction"}, "notes": ["Charges from +1 to −1 were calculated, in a supercell of 54 atoms whose images lie 9.7 Å apart. There, at one mean-value k-point, away from Γ, VASP relaxed eleven defect structures with PBEsol, and then, with r²SCAN, the best at each charge that the defect held. A relaxation stops, often at its first step in the second functional, once it is predicted to gain under 4 meV more in the first or 8 meV in the second, and that gain is counted. One that runs out of steps may have up to 50 meV left. The size correction (after Kumagai and Oba) uses a static permittivity of 8.6 to 10.5 by axis. Of two sites it is on the one that is lowest at a charge of +1, by 0.01 eV in PBEsol. Its other charges were started only there, and on another site its levels may differ.", "The band edges are HSE06's, by our DFT code, 3.2 eV apart. Aligned by the mean electrostatic potential, HSE06's valence-band top lies 0.42 eV below r²SCAN's, and its conduction-band bottom 0.13 eV above r²SCAN's, whose gap is 2.66 eV with the supercell's settings. These values leave out spin–orbit coupling, which narrows the ground state's gap by 0.06 eV. Unless it is said below, a deep level stays put while those edges move, so its depth changes by that edge's shift.", "Only the nearest neighbours are listed, so longer bonds may be left out."], "caution": "Some of these results are doubtful; see the notes after them.", "values": {"stable_charges": null, "transition_levels": null, "formation_energy_with_fermi_level_at_valence_band_top_eV": null, "formation_energy_with_fermi_level_in_mid_gap_eV": null}, "structure": {"cell": {"a": 7.433, "b": 6.186, "c": 7.666, "beta": 104.49}, "sites": [["Sr", "2e", 0.1058, 0.25, 0.1495], ["Sr", "2e", 0.1325, 0.25, 0.6579], ["Bi", "2e", 0.617, 0.25, 0.0364], ["Bi", "2e", 0.6333, 0.25, 0.5256], ["O", "2e", 0.5162, 0.25, 0.7518], ["O", "4f", 0.1719, 0.5106, 0.4091], ["O", "4f", 0.1865, 0.5106, 0.9276]], "relaxed_in": "r²SCAN", "starting_structure": "a calculated one from the Materials Project"}, "ground_state": {"method": "r²SCAN", "program": "our DFT code", "energy_above_hull_meV_per_atom": 0, "magnetic_order": "none"}, "notes_on_the_results": {"notes": ["The defect's levels aren't settled, since at a charge of −1 the whole cell rearranged. Started from the same rearrangement, the perfect supercell gains nothing that matters in PBEsol, so the rearrangement is the defect's own, and reaches too far for this cell.", "The study goes on without counting those runs of the defect, so none of the numbers below is settled. That leaves no calculated state at a charge of −1, though one there may be stable. It may lie far lower, so any formation energy below may be far too high, and any charge beyond those that were calculated is a guess. As the Fermi level rises through the gap, the defect's charge goes from +1 to 0. (+1/0) is shallow: no deeper state of its electron was found, and a hydrogen-like model with a calculated band mass of 0.53 free-electron masses binds it by roughly 0.082 eV.", "At a charge of +1, it has 6 O at 2.40 to 2.47 Å, where Sr had 6 O at 2.51 to 2.57 Å.", "Formation energy, not settled: −0.43 eV with the Fermi level in mid-gap (−2.03 eV at the valence-band top and 1.10 eV at the conduction-band bottom), under the conditions of growth that favour the defect most, with chemical potentials, counted from the elements at 0 K, of −5.73 eV for La and −3.78 eV for Sr, in equilibrium with elemental Bi, solid La₂O₃ from the Materials Project and solid La₃Bi₅O₁₂ (structure by analogy). Where the energy is below zero, the defect would form until it had moved the Fermi level.", "At a charge of −1 at least one starting structure didn't settle, or rearranged the whole cell, and is left out. Where La has a partly filled d or f shell, its levels are less sure, since r²SCAN misplaces such a shell. At a charge of −1 the extra electrons spread widely from each of the search's usual starting structures that settled in PBEsol, whose conduction band lies too low. So four distorted starting structures were relaxed again at a k-point where that band lies 0.32 eV higher. The lowest structure that kept those electrons localised is the best at that charge back at the usual k-point, but its distortion reaches too far for this cell. A DX centre isn't ruled out.", "These further numbers aren't settled. A state at a charge of −1 isn't counted, since the whole cell rearranged. If it is counted, then by r²SCAN's own states, at +1 and −1, (+1/−1) lies 0.49 eV below the conduction-band bottom.", "The remaining notes are on the crystal's structure and ground state.", "Without spin–orbit coupling, a wide gap in r²SCAN of an oxide of Bi is typically within about 10% of the measured edge of absorption."], "on_the_method": {"known_error": "Twenty donors' levels were 0.15 eV from measured ones on average, but the seven deeper than 0.1 eV were 0.4 off and the worst 1.4; formation energies were 0.5 eV off for Schottky and Frenkel pairs, nearly all in halides, and a like calculation of neutral oxygen vacancies was 0.8 eV off."}}, "run_times": {"this_property": ["Our DFT code, r²SCAN single point (18 atoms, 24 k-points): 19 s on 4 vCPUs (Intel Xeon Platinum 8259CL).", "Our DFT code, HSE06 single point with band energies (18 atoms, 24 k-points, bands at 3 k-points): 1.8 min on 16 vCPUs (AMD EPYC).", "Our DFT code, r²SCAN single point with band energies (18 atoms, 75 k-points, bands at 4 k-points): 19 s on 4 vCPUs (AMD EPYC).", "Our DFT code, r²SCAN DFPT Γ-point phonons, permittivity and Born charges with their ground state (18 atoms, 48 k-points, further k-points of its own for the field's response): 92 s on 16 vCPUs (AMD EPYC).", "pydefect, finite-size charge corrections, 12 runs: 2 to 3 s each on 4 vCPUs (AMD EPYC), summing to 30 s.", "Its runs, timed or not, include those on the perfect crystal, and any on an element, but not those behind its hull of competing phases."]}}